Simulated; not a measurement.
{"formula": "Li5TaO5", "space_group": "C2/m", "property": "electric field gradients and quadrupole couplings", "method": {"name": "r²SCAN", "program": "dft", "known_error": "In our tests on 74 crystals, 83 quadrupole couplings of various elements lay typically 10% from the measured ones, and within 25% four times in five, though small ones can be far off."}, "notes": ["The gradients are for atoms at rest. Vzz is the tensor's principal value of largest size. A coupling is the size of eQVzz/h, for the isotope's tabulated quadrupole moment Q (Stone, IAEA, INDC(NDS)-0833, 2021). A site's number counts its element's sites in the structure's order.", "Spin–orbit coupling is left out, which can move the gradients at and beside Ta. In our tests it moved some heavy elements' by next to nothing, and Bi's in Bi₂Se₃ by over half.", "The remaining notes are on the crystal's structure and ground state.", "In a wide-gap oxide of Ti, V, Nb, Ta, Mo or W, the gap in r²SCAN is typically 0 to 15% below the measured edge of absorption, by our tests."], "caution": "Some of these results are doubtful; see the notes after them.", "structure": {"cell": {"a": 9.709, "b": 3.993, "c": 5.794, "beta": 108.63}, "sites": [["Li", "2a", 0, 0, 0], ["Li", "4i", 0.2857, 0, 0.1534], ["Li", "4i", 0.308, 0, 0.6393], ["Ta", "2c", 0, 0, 0.5], ["O", "2d", 0, 0.5, 0.5], ["O", "4i", 0.1459, 0, 0.3265], ["O", "4i", 0.1568, 0, 0.8177]], "relaxed_in": "r²SCAN", "starting_structure": "a calculated one from the Materials Project"}, "values": {"sites": {"Li1": {"Vzz_1e21_V_per_m2": 0.46, "asymmetry": 0.35, "Vzz_axis": "along b", "isotope": "7Li", "quadrupole_coupling_size_MHz": 0.448, "highest_NQR_line_MHz": 0.228}, "Li2": {"Vzz_1e21_V_per_m2": 0.087, "asymmetry": 0.67, "Vzz_axis": "at 24° to its shortest bond (to O)", "isotope": "7Li", "quadrupole_coupling_size_MHz": 0.085, "highest_NQR_line_MHz": 0.045}, "Li3": {"Vzz_1e21_V_per_m2": -0.119, "asymmetry": 0.88, "Vzz_axis": "along b", "isotope": "7Li", "quadrupole_coupling_size_MHz": 0.115, "highest_NQR_line_MHz": 0.064}, "Ta": {"Vzz_1e21_V_per_m2": 17.6, "asymmetry": 0.23, "isotope": "181Ta", "quadrupole_coupling_size_MHz": 1348, "highest_NQR_line_MHz": 287}, "O1": {"Vzz_1e21_V_per_m2": 1.72, "asymmetry": 0.73, "isotope": "17O", "quadrupole_coupling_size_MHz": 1.06, "highest_NQR_line_MHz": 0.294}, "O2": {"Vzz_1e21_V_per_m2": 1.32, "asymmetry": 0.52, "isotope": "17O", "quadrupole_coupling_size_MHz": 0.814, "highest_NQR_line_MHz": 0.233}, "O3": {"Vzz_1e21_V_per_m2": -1.07, "asymmetry": 0.23, "isotope": "17O", "quadrupole_coupling_size_MHz": 0.663, "highest_NQR_line_MHz": 0.197}}}, "ground_state": {"method": "r²SCAN", "program": "dft", "energy_above_hull_meV_per_atom": 4, "magnetic_order": "none"}, "notes_on_the_results": {"notes": ["Where the asymmetry is near 1, Vzz's sign and axis say little.", "The remaining notes are on the crystal's structure and ground state.", "Learned potentials relaxed some other structures of this formula and put them higher, and DFT didn't calculate them, so one may still be lower."]}, "run_times": {"this_property": ["r²SCAN single point with electric field gradients (11 atoms, 392 k-points): 14 s on 4 vCPUs (AMD EPYC)."]}}